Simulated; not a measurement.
{"material": "amorphous Ge₃₆P₁₁Se₅₃", "family": "selector and phase-change alloys", "design": {"base": "Se", "second": "P", "second_percent": 11, "third": "Ge", "third_percent": 36, "fourth": null, "fourth_percent": 0}, "nominal_atomic_percent": {"Ge": 36.0, "P": 11.0, "Se": 53.0}, "method": "One cell of this glass, which learned potentials quenched from the melt and DFT then relaxed. One cell's values scatter about the glass's. The melts were cooled under a load, which was chosen to bring six trial glasses near their measured densities. So fast a quench leaves more disorder than a real glass has, and the composition may really crystallise or unmix. VASP then calculated the cells in r²SCAN+rVV10 at one k-point, without spin. A cell counts as relaxed if no force is over 0.15 eV/Å. A learned potential proposes how the ions follow a strain or a field, and directions in which it slides are pinned. That can leave one cell's modulus a fifth too high. The moduli are Voigt's averages, an upper bound. Neighbours are counted within 0.4 Å of the sum of their covalent radii but not across four-membered rings, and their means are over the atoms. The mean bond length averages each kind of bond's median. The formation energy is from the elements' crystals and molecules, whose runs had their own cutoff and k-meshes, with no correction. The electrons' responses are plain r²SCAN's. The spectrum is of independent electrons on a finer mesh, with the empty bands raised by HSE06's shift. Tauc's line is fitted where α is 100,000 to 400,000 per cm. The index is at 1550 nm, from that spectrum alone. The index leaves out the defects' absorption, below the Tauc gap or under 0.25 eV in r²SCAN. A nearly gapless cell's index can be a fifth from the others'.", "check_against_measurements": {"summary": "Against measurements on chalcogenide films and glasses, this method's mean error, and its root-mean-square error in a change, were: density 3% low and 4% (32 cases, and 1 with no value); Young's modulus 14% low and 20% (32 cases); index 7% high and 11% (18 cases); dielectric constant κ 4% high and 24% (8 cases, and 2 with no value); Tauc gap 22% low and 29% (27 cases). Over amorphous materials of all sorts, they were 1% high and 2% for 50 bond lengths, and 1% high and 13% for 53 coordination numbers. Between like materials the Tauc gap did no better than predicting no change. There were too few cases to judge dielectric constant κ. No formation energy or thermal conductivity was compared.", "properties": {"density": {"bar": "met", "least_change_taken_as_resolved": "10%"}, "Young's modulus": {"bar": "missed, with an error in a change of 20%, against a bar of 13% and 44% for predicting no change", "least_change_taken_as_resolved": "22%"}, "refractive index": {"bar": "missed, with an error in a change of 11%, against a bar of 3.5% and 22% for predicting no change", "least_change_taken_as_resolved": "13%"}, "mean bond length": {"bar": "missed, with an error in a change of 2.7% among films, against a bar of 2% and 22% for predicting no change", "least_change_taken_as_resolved": "4%"}, "mean coordination number": {"bar": "missed, with an error in a change of 13% (15% among films), against a bar of 10% and 69% for predicting no change", "least_change_taken_as_resolved": "17%"}}, "failed": {"Tauc gap, between like materials": "an error in a change of 29%, against a bar of 9% and 24% for predicting no change"}}, "atoms_in_the_cell": {"Ge": 37, "P": 12, "Se": 54}, "density_g_per_cm3": 4.349, "youngs_modulus_gpa": 27.16, "mean_coordination": 2.835, "mean_bond_length_angstrom": 2.4, "formation_energy_ev_per_atom": -0.114, "static_dielectric_constant": 16.353, "refractive_index": 3.103, "tauc_gap_ev": 1.002, "bulk_modulus_gpa": 21.528, "shear_modulus_gpa": 10.529, "electronic_dielectric_constant": 9.571, "hse06_gap_between_levels_at_gamma_ev": 0.859, "failures": [], "structure_from_the_learned_potential": {"cubic_cell_side_angstrom": 14.123, "positions_angstrom": {"Ge": [[8.588, 11.779, 4.173], [2.648, 2.113, 1.08], [2.89, 13.914, 4.183], [6.045, 5.918, 8.755], [7.684, 3.99, 8.954], [1.548, 8.279, 11.074], [3.209, 11.468, 0.002], [5.037, 3.629, 3.471], [6.617, 11.533, 9.568], [7.001, 11.445, 13.107], [2.141, 8.289, 1.865], [7.806, 7.009, 4.305], [12.672, 7.174, 1.989], [4.046, 2.932, 11.536], [1.821, 2.488, 5.739], [7.193, 4.846, 12.374], [0.474, 4.686, 8.528], [8.183, 13.656, 0.872], [2.124, 0.504, 12.046], [10.365, 6.624, 13.461], [1.624, 10.5, 12.281], [2.072, 5.152, 3.731], [10.637, 7.827, 5.585], [2.388, 5.687, 9.813], [9.626, 1.562, 3.046], [5.892, 13.346, 6.532], [11.555, 13.351, 8.342], [11.063, 5.185, 5.228], [13.646, 11.923, 5.63], [2.735, 11.414, 3.883], [5.421, 8.511, 2.921], [0.396, 8.347, 7.906], [11.267, 3.158, 8.205], [13.105, 12.729, 11.71], [8.101, 8.415, 11.334], [9.281, 1.365, 5.589], [10.97, 3.157, 13.781]], "P": [[6.564, 2.308, 7.693], [12.507, 4.814, 3.151], [11.604, 10.675, 5.967], [0.174, 3.758, 4.106], [7.607, 0.341, 7.723], [13.113, 1.861, 13.652], [0.637, 2.049, 2.734], [0.767, 13.602, 10.44], [11.464, 3.049, 2.173], [12.893, 1.452, 1.707], [10.984, 9.735, 4.068], [0.664, 0.58, 4.427]], "Se": [[7.756, 8.751, 2.626], [7.449, 13.757, 9.86], [1.144, 2.465, 7.997], [5.233, 11.271, 11.493], [11.79, 0.117, 12.997], [1.988, 7.508, 4.118], [13.571, 7.792, 10.121], [9.167, 5.195, 3.581], [8.368, 9.902, 9.532], [0.528, 7.303, 0.505], [1.864, 11.651, 10.137], [1.733, 2.885, 12.124], [4.302, 8.166, 0.862], [10.13, 7.252, 11.185], [11.661, 9.067, 7.507], [11.553, 11.79, 10.106], [5.237, 3.885, 13.365], [5.622, 11.157, 7.46], [3.644, 0.198, 6.414], [2.263, 6.204, 12.113], [6.248, 6.767, 11.137], [13.404, 12.902, 3.504], [10.882, 8.363, 0.861], [8.326, 7.953, 6.376], [1.555, 10.667, 1.884], [3.51, 4.285, 5.51], [7.393, 3.013, 5.698], [12.248, 5.262, 13.419], [9.671, 4.899, 8.0], [6.889, 13.519, 4.368], [13.462, 10.715, 12.91], [4.865, 10.432, 4.211], [10.568, 1.169, 9.326], [5.462, 6.58, 4.334], [7.932, 1.85, 1.329], [3.291, 4.653, 1.795], [9.961, 13.154, 2.463], [10.129, 12.316, 6.454], [1.858, 13.627, 0.09], [6.236, 12.285, 1.077], [7.756, 9.231, 13.523], [8.319, 5.64, 0.177], [1.562, 10.707, 5.848], [13.7, 13.568, 7.34], [4.268, 1.149, 2.763], [12.719, 4.141, 9.845], [0.065, 6.095, 6.706], [8.788, 13.001, 12.783], [8.352, 3.215, 11.144], [2.938, 7.888, 9.017], [4.391, 0.611, 11.24], [4.248, 4.185, 9.391], [11.606, 2.504, 5.933], [13.108, 8.874, 3.776]]}}, "structure_relaxed_by_dft": {"cubic_cell_side_angstrom": 14.088, "positions_angstrom": {"Ge": [[8.731, 11.648, 3.674], [2.612, 2.068, 1.215], [2.87, 13.816, 4.294], [5.969, 5.904, 8.698], [7.578, 3.957, 8.948], [1.55, 8.367, 11.003], [3.31, 11.444, 0.069], [5.002, 3.544, 3.601], [6.732, 11.54, 9.54], [7.057, 11.369, 13.041], [2.164, 8.22, 1.874], [7.77, 6.853, 4.37], [12.503, 7.057, 1.806], [3.97, 3.031, 11.547], [1.82, 2.336, 5.906], [7.122, 4.893, 12.353], [0.424, 4.828, 8.405], [8.274, 13.701, 0.695], [2.145, 0.508, 12.073], [10.342, 6.664, 13.363], [1.754, 10.513, 12.283], [2.018, 5.121, 3.874], [10.709, 7.696, 5.528], [2.315, 5.794, 9.701], [9.392, 1.807, 2.972], [5.976, 13.265, 6.468], [11.124, 13.58, 8.36], [11.115, 4.943, 5.302], [13.563, 11.873, 5.711], [2.735, 11.346, 3.921], [5.444, 8.457, 2.937], [0.24, 8.507, 7.818], [11.246, 3.177, 8.381], [13.072, 12.626, 11.602], [8.073, 8.36, 11.272], [9.006, 1.141, 5.499], [11.033, 3.176, 13.733]], "P": [[6.341, 2.291, 7.783], [12.556, 4.642, 3.209], [11.518, 10.608, 5.694], [0.193, 3.613, 4.279], [7.539, 0.466, 7.7], [13.113, 1.808, 13.63], [0.636, 1.983, 2.84], [0.804, 13.596, 10.426], [11.477, 3.021, 2.18], [12.91, 1.42, 1.707], [11.012, 9.577, 3.87], [0.624, 0.485, 4.506]], "Se": [[7.772, 8.543, 2.636], [7.788, 13.693, 9.748], [0.907, 2.526, 8.09], [5.28, 11.306, 11.42], [11.856, 0.012, 13.057], [2.053, 7.512, 4.156], [13.471, 8.148, 10.109], [9.168, 5.091, 3.615], [8.445, 9.875, 9.535], [0.592, 7.214, 0.518], [1.972, 11.703, 10.135], [1.675, 2.887, 12.171], [4.331, 8.122, 0.872], [10.022, 7.075, 11.052], [11.591, 9.167, 7.432], [11.442, 11.845, 10.129], [5.098, 4.119, 13.34], [5.762, 11.101, 7.439], [3.736, 0.16, 6.489], [2.131, 6.256, 12.007], [6.163, 6.781, 11.055], [13.437, 12.871, 3.533], [10.89, 8.522, 0.581], [8.371, 7.834, 6.388], [1.603, 10.629, 1.88], [3.488, 4.214, 5.617], [7.099, 2.939, 5.719], [12.247, 5.27, 13.356], [9.532, 4.804, 7.938], [7.067, 13.537, 4.356], [13.574, 10.72, 12.941], [4.953, 10.503, 4.085], [11.069, 1.448, 9.939], [5.39, 6.583, 4.44], [7.837, 1.9, 1.024], [3.144, 4.566, 1.898], [10.056, 13.466, 2.295], [9.797, 11.986, 5.95], [1.871, 13.561, 0.138], [6.351, 12.298, 1.028], [7.609, 9.099, 13.465], [8.338, 5.608, 0.167], [1.527, 10.567, 5.833], [13.641, 13.314, 7.512], [4.25, 1.05, 2.829], [12.592, 4.694, 9.722], [0.077, 6.208, 6.548], [8.954, 12.765, 12.676], [8.192, 3.202, 11.134], [2.902, 8.006, 8.941], [4.432, 0.715, 11.295], [4.129, 4.181, 9.352], [11.572, 2.388, 6.15], [13.094, 8.69, 3.646]]}}, "run_times": ["melt and quench on a learned NEP in LAMMPS, and an anneal on PET-MAD-S 1.6, 6 runs (96 to 103 atoms): 901 to 1,675 s each on 4 vCPUs (AMD EPYC, Intel Xeon).", "r²SCAN+rVV10 relaxation in VASP, 6 runs (96 to 103 atoms): 816 to 1,616 s each on 16 vCPUs (AMD EPYC).", "r²SCAN response to a field in VASP, 4 runs (96 to 103 atoms): 1,858 to 2,542 s each on 16 vCPUs (AMD EPYC).", "r²SCAN+rVV10 force constants in VASP, 4 runs (96 to 103 atoms): 460 to 712 s each on 16 vCPUs (AMD EPYC, Intel Xeon).", "r²SCAN+rVV10 elastic constants in VASP, 6 runs (96 to 103 atoms): 771 to 1,287 s each on 16 vCPUs (AMD EPYC, Intel Xeon).", "HSE06 levels in VASP, 4 runs (96 to 103 atoms): 156 to 325 s each on 16 vCPUs (AMD EPYC, Intel Xeon).", "r²SCAN optical spectrum in VASP, 4 runs (96 to 103 atoms): 366 to 934 s each on 16 vCPUs (AMD EPYC, Intel Xeon)."]}